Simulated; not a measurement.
{"formula": "Li2NpBr6", "space_group": "P-31m", "property": "effective masses", "method": {"name": "r²SCAN+rVV10 without spin–orbit coupling or phonons, as the bare bands' conductivity masses, averaged over each edge's carriers at 300 K", "program": "The DFT code and BoltzTraP2 26.3.1", "known_error": "We have no test on magnets or on bands as narrow as its electrons', whose masses depend strongly on the functional, and whose real carriers often hop as small polarons."}, "notes": ["A carrier's mass is the harmonic mean over directions.", "The distance to the next band is the least at one k-point, among the states within 0.1 eV of the edge.", "A density-of-states mass is that of one band with both spins which would hold as many carriers.", "The moments are held in their order, which a real crystal may have lost at 300 K. Another order, even of nearly the same energy, can halve or double a heavy mass.", "In reality an actinide's 5f bands are much changed by spin–orbit coupling and by correlation, which are left out, so the figures for any edge that is made of them are only a rough guide.", "The remaining notes are on the crystal's structure and ground state.", "A partly filled 5f shell has several states in r²SCAN, and a calculation can end in one that is up to 0.1 eV per atom above the lowest, with another gap and another ranking of the magnetic orders.", "The ground state's moments on neptunium are the spins alone, without the orbital moments that spin–orbit coupling brings. The real moments on neptunium, and their order, may be quite different, or they may vanish.", "r²SCAN puts the filled 5f levels of neptunium too high and the empty ones too low, so the real gap may be much wider than r²SCAN's, as it was by 1.5 to 2 eV in our tests of three dioxides.", "With spin–orbit coupling a gap in r²SCAN+rVV10 is usually too narrow, so it needn't be nearer the real one than the gap without.", "r²SCAN+rVV10 can choose the wrong magnetic order, or give one to a crystal that really has none."], "caution": "Some of these results are doubtful; see the notes after them.", "values": {"electron_mass_mₑ": 16, "electron_masses_by_direction_mₑ": {"in the ab plane": 15, "along c": 19}, "electron_density_of_states_mass_mₑ": 10, "effective_density_of_conduction_states_at_300_K_per_cm3": 8.4e+20, "conduction_bottom_at": "Γ", "distance_to_the_next_conduction_band_of_its_spin_eV": 0.0, "distance_to_the_conduction_bottom_of_the_other_spin_eV": 0.75, "hole_mass_mₑ": 2.4, "hole_masses_by_direction_mₑ": {"in the ab plane": 5.4, "along c": 1.1}, "hole_density_of_states_mass_mₑ": 1.7, "effective_density_of_valence_states_at_300_K_per_cm3": 5.7e+19, "valence_top_at": "Γ", "distance_to_the_next_valence_band_of_its_spin_eV": 0.23, "distance_to_the_valence_top_of_the_other_spin_eV": 0.84}, "structure": {"cell": {"a": 6.791, "c": 6.341}, "sites": [["Li", "2c", "1/3", "2/3", 0], ["Np", "1a", 0, 0, 0], ["Br", "6k", 0.336, 0, 0.2469]], "relaxed_in": "r²SCAN+rVV10", "starting_structure": "a calculated one, made by putting other elements into a structure from the Materials Project or the Crystallography Open Database and relaxing it with the learned potential PET-OMat"}, "ground_state": {"method": "r²SCAN+rVV10", "program": "dft", "energy_above_hull_meV_per_atom": 22, "magnetic_order": "ferromagnetic", "kind_of_order_is_decided_in_this_method": false}, "notes_on_the_results": {"notes": ["HSE06 puts the conduction bottom at A, so the electrons' masses may differ from these.", "HSE06 puts the valence top at A, so the holes' masses may differ from these.", "The gap of these bands, 1.25 eV, is well under HSE06's, 3.00, so their edges may be other states than the real ones, or have other shapes.", "The remaining notes are on the crystal's structure and ground state.", "The crystal lies 22 meV per atom above another structure of this formula, one built by analogy with a form of Li₂UBr₆, in space group P-31c.", "The magnetic order is undecided, since the lowest states are too close to rank with confidence.", "The gap depends on the order: in r²SCAN+rVV10 and on the same k-points, another state, with opposed spins and no net moment, has a gap that is 0.10 eV wider."]}, "run_times": {"this_property": ["r²SCAN+rVV10 single point with band energies, 5 runs (9 atoms, 192 k-points, spin-polarised): from 23 s (bands at 37 k-points) to 39 s (bands at 320 k-points) on 16 vCPUs (AMD EPYC), summing to 2.5 min.", "BoltzTraP2, band interpolation and Boltzmann transport (9 atoms, 7 bands, 199 irreducible k-points): 5 s on 4 vCPUs (Intel Xeon).", "Together these used 41 vCPU-minutes."]}}